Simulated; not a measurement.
{"formula": "Sr2CePuO6", "space_group": "P2_1/c", "property": "refractive index and optical absorption", "method": {"name": "r²SCAN by independent particles, moved to HSE06's gap, without excitons, local fields, phonons or spin–orbit coupling", "program": "dft", "known_error": "We have no test on magnets, and in our tests on 54 other crystals with direct gaps over 1.2 eV, it missed the refractive index measured below the gap by 3% on average."}, "notes": ["Spin–orbit coupling, which is left out, splits a partly filled f shell, and may change the gap and this spectrum markedly.", "The onsets share the error of HSE06's gap. We have no test on such magnets, and in our tests on four magnetic dioxides of actinides HSE06 missed the measured gap by 0.3 eV on average.", "The remaining notes are on the crystal's structure and ground state.", "A partly filled 5f shell has several states in r²SCAN, and a calculation can end in one that is up to 0.1 eV per atom above the lowest, with another gap and another ranking of the magnetic orders.", "r²SCAN puts the filled 5f levels of plutonium too high and the empty ones too low, so the real gap may be much wider than r²SCAN's, as it was by 1.5 to 2 eV in our tests of three dioxides.", "With spin–orbit coupling a gap in r²SCAN is usually too narrow, so it needn't be nearer the real one than the gap without.", "r²SCAN can choose the wrong magnetic order, or give one to a crystal that really has none."], "caution": "Some of these results are doubtful; see the notes after them.", "structure": {"cell": {"a": 5.994, "b": 6.139, "c": 10.502, "beta": 125.1}, "sites": [["Sr", "4e", 0.2639, 0.0465, 0.7483], ["Ce", "2a", 0, 0, 0], ["Pu", "2d", 0.5, 0, 0.5], ["O", "4e", 0.1453, 0.0434, 0.2516], ["O", "4e", 0.2635, 0.7032, 0.0582], ["O", "4e", 0.3576, 0.2081, 0.0607]], "relaxed_in": "r²SCAN", "starting_structure": "a calculated one from the Alexandria database"}, "values": {"refractive_index_at_long_wavelengths": 2.03, "electronic_permittivity": 4.13, "refractive_index_at_589_nm": 2.1, "refractive_index_at_589_nm_by_polarisation": {"along b": 2.09, "nearly perpendicular to the bc plane": 2.09, "at 6° from c": 2.12}, "birefringence_at_long_wavelengths": 0.023, "birefringence_at_589_nm": 0.031, "abbe_number": 17, "onset_of_direct_absorption_at_1_per_μm_eV": 3.25, "onset_above_band_gap_eV": 0.2, "onset_of_direct_absorption_at_10_per_μm_eV": 3.42, "direct_absorption_at_589_nm_per_μm": 0, "efficiency_of_an_ideal_solar_cell_0.5_μm_thick_by_direct_absorption_percent": 2.8}, "ground_state": {"method": "r²SCAN", "program": "dft", "energy_above_hull_meV_per_atom": 24, "magnetic_order": "ferromagnetic", "kind_of_order_is_decided_in_this_method": false}, "notes_on_the_results": {"notes": ["Every transition is moved up by 2.12 eV, which makes the least direct gap 3.07 eV, as in HSE06. That is also its band gap, to within 0.02 eV.", "The transition across r²SCAN's least direct gap, at Γ, is forbidden or nearly so: its Kane energy 2|p|²/m is under 0.01 eV. No transition at that point up to 3.0 eV higher has a mean Kane energy of 1 eV.", "Some polarisation reaches 1 per μm at 3.14 eV, and at 3.28 eV all of them do, a spread of 0.14 eV. The first polarisation lies at 15° from c and the last at 60° from c, 75° apart. In between, the strongest absorption falls back to 0.50 per μm, at 3.22 eV.", "Up to 10 eV, the mean ε₂, smoothed by 0.1 eV, has peaks of 2.1 at 3.6 eV and 4.0 at 7.4 eV.", "Sunlight (AM1.5G) offers 1.6 mA/cm² above the band gap of 3.05 eV, of which a film 500 nm thick on a mirror, with no reflection at its front, absorbs 1.1. With only the radiative loss of a perfect absorber with that gap, a film's efficiency would be 2.8%. That is as uncertain as the absorption near the edge.", "The shift exceeds the gap that it corrects, so the strength of the absorption near the edge is uncertain. Where that absorption is strong, the index is uncertain too, even at long wavelengths. In a magnet one shift for all transitions is crude, and those within an ion's own shell, which colour many such crystals, are missing. With Pu, spin–orbit coupling could lower the edge by anything from almost nothing to about 1.2 eV, and no value from this spectrum is corrected for that. If p, d or f levels of Pu form a band edge, spin–orbit coupling mixes them, which can brighten a weak or forbidden transition, though not one that parity forbids, and can shrink the spread between polarisations. r²SCAN misplaces the f levels of Ce and Pu, so the transitions from or to them are unreliable.", "The remaining notes are on the crystal's structure and ground state.", "The ground state's moments on plutonium are the spins alone, without the orbital moments that spin–orbit coupling brings. The real moments on plutonium, and their order, may be quite different, or they may vanish.", "The magnetic order is undecided, since the lowest states are too close to rank with confidence."]}, "run_times": {"this_property": ["HSE06 single point with band energies, 2 runs (20 atoms, 24 k-points, bands at 4 k-points, spin-polarised): 7.6 to 8.8 min each on 16 vCPUs (Intel Xeon).", "PBEsol+U single point, 2 runs (20 atoms, 8 k-points, spin-polarised): 30 to 40 s each on 4 vCPUs (Intel Xeon).", "PBEsol+U search for the lowest filling of the orbitals (20 atoms, 8 k-points, spin-polarised, light settings): 4.4 min on 4 vCPUs (Intel Xeon).", "r²SCAN single point with independent-particle optics, 2 runs (20 atoms, 160 k-points, spin-polarised): 3.4 min (1 k-point for the optics, 95 empty bands) and 39 min (134 empty bands, k·p interpolation between the k-points) on 16 vCPUs (Intel Xeon).", "Together these used 16 vCPU-hours."]}}